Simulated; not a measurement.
{"series": "Wet etching by HBr, with 3 further water molecules: MO₂(OH)–OMO₂OH", "what_changes": "the element M", "about": "These values are gathered from the members' own records, and the series may have further members that aren't given here. A pair of members is compared in the methods that have both. The methods disagree on it if two put it in opposite orders, each by more than any stated margin, and it's otherwise too close to tell if one is within that margin. Signs are counted likewise. A percentage is null where the mean size is within the margin. Agreement between methods doesn't show that they're right.", "quantities": [{"quantity": "the free-energy barrier at 25 °C, in kJ/mol, as the largest rise from the separate reactants, their complex or an intermediate", "methods_and_checks": ["Each cluster is a free molecule, whose name gives the bond that breaks after a dash, or as atoms 1 and 2 of its SMILES, and one step's rate isn't a film's etch rate. The functionals' values are def2-TZVPD single points by PySCF 2.15.1, in SMD water unless another continuum is named, on B3LYP-D4's structures, which a learned potential proposed, and with B3LYP-D4's vibrations. Any CCSD(T) is Psi4 1.11's DLPNO, with MP2's correction to the basis limit and ωB97M-V's solvation. The separate reactants are the cluster alone, and the etchant with its waters, each at 1 mol/L but for water, which is pure. Every method's barrier is along the path whose top is the lowest found by ωB97M-V, though it may start from a minimum beside that path, and every method's highest free energy is on that same path, which needn't be the lowest by the other methods. These calculations missed their check against measurements. ωB97M-V's barriers are 13 kJ/mol (17%) off on average for molecules in water, and order 49 of 53 clearly different pairs rightly, but its differences are about as far off as the measured ones are large. Against films' etch rates it's 27 kJ/mol (30%) off for Si, Ge and their compounds, and 44 (54%) too low for metals' oxides. It orders only 24 of 35 clear pairs of films rightly, and wrongly makes nitride faster than silica in dilute HF, and Ge slower than Si in H₂O₂.", "A metal starts with at most four neighbours here, fewer than it has in many solids, and so may react far more easily than its film. Its levels include its uptake of water, which is taken to be fast, so they aren't like for like with a nonmetal's. It can take up only the case's own few waters, which it shares with any second metal, so it may still have too few.", "The etchant's parts start together, and the cost of bringing them together from a dilute bath is left out."], "members": [{"member": "MoO₂(OH)–OMoO₂OH", "note": "Binding first. Its zero leaves out the coming together of Br⁻ and H₃O⁺ from a dilute bath, whose free energy is +25 kJ/mol by ωB97M-V at 1 mol/L, from three waters round each. Its record lists a doubt.", "ωB97M-V": 44.6, "PBE0-D3(BJ)": 55.9, "r²SCAN-D4": 48.3, "LC-ωPBE-D3(BJ)": 46.9, "ωB97M-V in C-PCM": 48.2}, {"member": "WO₂(OH)–OWO₂OH", "note": "Binding first. Its zero leaves out the coming together of Br⁻ and H₃O⁺ from a dilute bath, whose free energy is +25 kJ/mol by ωB97M-V at 1 mol/L, from three waters round each.", "ωB97M-V": 58.8, "PBE0-D3(BJ)": 49.0, "r²SCAN-D4": 49.7, "LC-ωPBE-D3(BJ)": 57.4, "ωB97M-V in C-PCM": 64.8}], "agreement": {"margin": 4.0, "all methods": {"on_each_member's_sign": {"agree": 2, "disagree": 0}, "on_each_pair's_order": {"agree": 0, "disagree": 1}}, "PBE0-D3(BJ) against ωB97M-V": {"on_each_member's_sign": {"agree": 2, "disagree": 0}, "on_each_pair's_order": {"agree": 0, "disagree": 1}, "mean_difference": 0.75, "mean_absolute_difference_as_percent_of_the_mean_size": 20.4, "mean_absolute_difference_in_changes_between_members_as_percent_of_their_mean_size": 148.6}, "r²SCAN-D4 against ωB97M-V": {"on_each_member's_sign": {"agree": 2, "disagree": 0}, "on_each_pair's_order": {"agree": 0, "disagree": 0, "too_close_to_tell": 1}, "mean_difference": -2.7, "mean_absolute_difference_as_percent_of_the_mean_size": 12.4, "mean_absolute_difference_in_changes_between_members_as_percent_of_their_mean_size": 90.1}, "LC-ωPBE-D3(BJ) against ωB97M-V": {"on_each_member's_sign": {"agree": 2, "disagree": 0}, "on_each_pair's_order": {"agree": 1, "disagree": 0}, "mean_difference": 0.45, "mean_absolute_difference_as_percent_of_the_mean_size": 3.6, "mean_absolute_difference_in_changes_between_members_as_percent_of_their_mean_size": 26.1}, "ωB97M-V in C-PCM against ωB97M-V": {"on_each_member's_sign": {"agree": 2, "disagree": 0}, "on_each_pair's_order": {"agree": 1, "disagree": 0}, "mean_difference": 4.8, "mean_absolute_difference_as_percent_of_the_mean_size": 9.3, "mean_absolute_difference_in_changes_between_members_as_percent_of_their_mean_size": 16.9}}}, {"quantity": "the path's highest free energy above the separate reactants at 25 °C, in kJ/mol", "methods_and_checks": ["Each cluster is a free molecule, whose name gives the bond that breaks after a dash, or as atoms 1 and 2 of its SMILES, and one step's rate isn't a film's etch rate. The functionals' values are def2-TZVPD single points by PySCF 2.15.1, in SMD water unless another continuum is named, on B3LYP-D4's structures, which a learned potential proposed, and with B3LYP-D4's vibrations. Any CCSD(T) is Psi4 1.11's DLPNO, with MP2's correction to the basis limit and ωB97M-V's solvation. The separate reactants are the cluster alone, and the etchant with its waters, each at 1 mol/L but for water, which is pure. Every method's barrier is along the path whose top is the lowest found by ωB97M-V, though it may start from a minimum beside that path, and every method's highest free energy is on that same path, which needn't be the lowest by the other methods. These calculations missed their check against measurements. ωB97M-V's barriers are 13 kJ/mol (17%) off on average for molecules in water, and order 49 of 53 clearly different pairs rightly, but its differences are about as far off as the measured ones are large. Against films' etch rates it's 27 kJ/mol (30%) off for Si, Ge and their compounds, and 44 (54%) too low for metals' oxides. It orders only 24 of 35 clear pairs of films rightly, and wrongly makes nitride faster than silica in dilute HF, and Ge slower than Si in H₂O₂.", "A metal starts with at most four neighbours here, fewer than it has in many solids, and so may react far more easily than its film. Its levels include its uptake of water, which is taken to be fast, so they aren't like for like with a nonmetal's. It can take up only the case's own few waters, which it shares with any second metal, so it may still have too few.", "The etchant's parts start together, and the cost of bringing them together from a dilute bath is left out."], "members": [{"member": "MoO₂(OH)–OMoO₂OH", "ωB97M-V": 35.3, "PBE0-D3(BJ)": 55.9, "r²SCAN-D4": 42.2, "LC-ωPBE-D3(BJ)": 38.5, "ωB97M-V in C-PCM": 23.4}, {"member": "WO₂(OH)–OWO₂OH", "ωB97M-V": 18.6, "PBE0-D3(BJ)": 30.1, "r²SCAN-D4": 16.3, "LC-ωPBE-D3(BJ)": 17.4, "ωB97M-V in C-PCM": -14.5}], "agreement": {"margin": 4.0, "all methods": {"on_each_member's_sign": {"agree": 1, "disagree": 1}, "on_each_pair's_order": {"agree": 1, "disagree": 0}}, "PBE0-D3(BJ) against ωB97M-V": {"on_each_member's_sign": {"agree": 2, "disagree": 0}, "on_each_pair's_order": {"agree": 1, "disagree": 0}, "mean_difference": 16.1, "mean_absolute_difference_as_percent_of_the_mean_size": 59.6, "mean_absolute_difference_in_changes_between_members_as_percent_of_their_mean_size": 54.5}, "r²SCAN-D4 against ωB97M-V": {"on_each_member's_sign": {"agree": 2, "disagree": 0}, "on_each_pair's_order": {"agree": 1, "disagree": 0}, "mean_difference": 2.3, "mean_absolute_difference_as_percent_of_the_mean_size": 17.1, "mean_absolute_difference_in_changes_between_members_as_percent_of_their_mean_size": 55.1}, "LC-ωPBE-D3(BJ) against ωB97M-V": {"on_each_member's_sign": {"agree": 2, "disagree": 0}, "on_each_pair's_order": {"agree": 1, "disagree": 0}, "mean_difference": 1.0, "mean_absolute_difference_as_percent_of_the_mean_size": 8.2, "mean_absolute_difference_in_changes_between_members_as_percent_of_their_mean_size": 26.3}, "ωB97M-V in C-PCM against ωB97M-V": {"on_each_member's_sign": {"agree": 1, "disagree": 1}, "on_each_pair's_order": {"agree": 1, "disagree": 0}, "mean_difference": -22.5, "mean_absolute_difference_as_percent_of_the_mean_size": 83.5, "mean_absolute_difference_in_changes_between_members_as_percent_of_their_mean_size": 126.9}}}, {"quantity": "the free energy of the whole reaction with the neutral reagent, between separate molecules with no explicit water at 25 °C, in kJ/mol", "methods_and_checks": ["Each cluster is a free molecule, whose name gives the bond that breaks after a dash, or as atoms 1 and 2 of its SMILES, and one step's rate isn't a film's etch rate. The functionals' values are def2-TZVPD single points by PySCF 2.15.1, in SMD water unless another continuum is named, on B3LYP-D4's structures, which a learned potential proposed, and with B3LYP-D4's vibrations. Any CCSD(T) is Psi4 1.11's DLPNO, with MP2's correction to the basis limit and ωB97M-V's solvation. The separate reactants are the cluster alone, and the etchant with its waters, each at 1 mol/L but for water, which is pure.", "Against eight measured equilibria, ωB97M-V's net reactions are 28 kJ/mol (109%) too favourable for the four in which HF replaces a borate's OH, and 6 (47%) off on average for the rest."], "members": [{"member": "MoO₂(OH)–OMoO₂OH", "ωB97M-V": -14.4, "PBE0-D3(BJ)": -17.0, "r²SCAN-D4": -15.0, "LC-ωPBE-D3(BJ)": -6.2, "CCSD(T)": -13.6, "ωB97M-V in C-PCM": -19.6}, {"member": "WO₂(OH)–OWO₂OH", "ωB97M-V": -2.3, "PBE0-D3(BJ)": -7.5, "r²SCAN-D4": -5.3, "LC-ωPBE-D3(BJ)": 3.7, "CCSD(T)": -0.4, "ωB97M-V in C-PCM": -12.6}], "agreement": {"margin": 4.0, "all methods": {"on_each_member's_sign": {"agree": 1, "disagree": 0, "too_close_to_tell": 1}, "on_each_pair's_order": {"agree": 1, "disagree": 0}}, "PBE0-D3(BJ) against ωB97M-V": {"on_each_member's_sign": {"agree": 1, "disagree": 0, "too_close_to_tell": 1}, "on_each_pair's_order": {"agree": 1, "disagree": 0}, "mean_difference": -3.9, "mean_absolute_difference_as_percent_of_the_mean_size": 46.7, "mean_absolute_difference_in_changes_between_members_as_percent_of_their_mean_size": 21.5}, "r²SCAN-D4 against ωB97M-V": {"on_each_member's_sign": {"agree": 1, "disagree": 0, "too_close_to_tell": 1}, "on_each_pair's_order": {"agree": 1, "disagree": 0}, "mean_difference": -1.8, "mean_absolute_difference_as_percent_of_the_mean_size": 21.6, "mean_absolute_difference_in_changes_between_members_as_percent_of_their_mean_size": 19.8}, "LC-ωPBE-D3(BJ) against ωB97M-V": {"on_each_member's_sign": {"agree": 1, "disagree": 0, "too_close_to_tell": 1}, "on_each_pair's_order": {"agree": 1, "disagree": 0}, "mean_difference": 7.1, "mean_absolute_difference_as_percent_of_the_mean_size": 85.0, "mean_absolute_difference_in_changes_between_members_as_percent_of_their_mean_size": 18.2}, "CCSD(T) against ωB97M-V": {"on_each_member's_sign": {"agree": 1, "disagree": 0, "too_close_to_tell": 1}, "on_each_pair's_order": {"agree": 1, "disagree": 0}, "mean_difference": 1.35, "mean_absolute_difference_as_percent_of_the_mean_size": 16.2, "mean_absolute_difference_in_changes_between_members_as_percent_of_their_mean_size": 9.1}, "ωB97M-V in C-PCM against ωB97M-V": {"on_each_member's_sign": {"agree": 1, "disagree": 0, "too_close_to_tell": 1}, "on_each_pair's_order": {"agree": 1, "disagree": 0}, "mean_difference": -7.75, "mean_absolute_difference_as_percent_of_the_mean_size": 92.8, "mean_absolute_difference_in_changes_between_members_as_percent_of_their_mean_size": 42.1}}}]}